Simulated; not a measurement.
{"property": "capture of carriers at a defect's level", "host": "α-quartz SiO₂", "formula": "SiO2", "space_group": "P3_221", "defect": "Sn on a site of Si next to an interstitial F", "symbol": "Sn_Si–F_i", "level": "(+1/0)", "series": ["Capture at the levels of Sn_Si–F_i in α-quartz SiO₂", "Capture at the (+1/0) level of Sn_Si in α-quartz SiO₂, alone and with a neighbouring defect", "Capture at the (+1/0) level of F_i in α-quartz SiO₂, alone and with a neighbouring defect"], "method": "Every value is calculated by DFT, and not measured, in our plane-wave PAW DFT code. Each is under its method's name: the screened hybrid HSE06; DD-r²SCAN, which is r²SCAN with a share of 1/ε∞ = 0.417 of unscreened exact exchange; the middle-range hybrid HISS; or plain r²SCAN, whose gap is too narrow. The cell has 144 sites, on r²SCAN's lattice, with one mean-value k-point and smooth cutoffs centred on 510 eV (HSE06 and HISS) and 570 eV (DD-r²SCAN and r²SCAN). Each charge's start came from a search of many sites, shapes and spins in r²SCAN and HSE06, on an earlier build. HSE06 relaxed those starts. To find two states that a downhill path joins, one charge's structure is then given the other charge and relaxed. Each method relaxed both states at those spins, and followed each along the line through the minima, with closed shells kept unpolarised. Lower electronic states were searched for at both minima's structures, and not at the other points. The points take a looser SCF tolerance than the default, which moved a test's energy by under 0.2 meV. Where the carrier leaves its orbital on the defect, the difference of the two curves is extended as a straight line. Levels have Kumagai and Oba's correction (Phys. Rev. B 89, 195205), and count from that method's own band edges. The ions beyond the cell are added, as a second vibration that a point charge displaces, to the relaxation energies, Huang–Rhys factors, light, barriers and cross-sections. Cross-sections follow Alkauskas, Yan and Van de Walle (Phys. Rev. B 90, 075202), on each method's anharmonic curves. All take HSE06's electron–phonon coupling with the bands within 26 meV of the edge, uncorrected for the cell's charge, and a point charge's Sommerfeld factor at HSE06's harmonic mean mass. That analysis is by our own code. There is no spin–orbit coupling, dispersion term, vibrational entropy or narrowing of the gap by vibrations.", "lab_check": {"result": "This kind missed most of the marks that were set before it was compared with measurements. Only its levels passed. The figures are HSE06's, mostly for Si, Ge and GaN, and no gate oxide or silicon nitride was checked.", "levels": "Passed in HSE06 and DD-r²SCAN, and missed in the other two. 55 of 57 were found, and missed by 0.13 eV on average (10% of the gap), and by up to 0.67. DD-r²SCAN's missed by 0.13, HISS's by 0.18 and r²SCAN's by 0.28. Differences within a host missed by 0.14 eV, which is 90% of their mean size, though those over 0.2 eV had the right sign in 93% of pairs. The only three in oxides (Ga₂O₃ and ZnO) were all about 0.4 eV too shallow (34 to 71% of their depth). HSE06's gaps of GaN and AlN are 8% too narrow, and the other hybrids' 5 to 16% too wide. Oxides' gaps may be further off.", "relaxation_energies": "Missed. 20 were too large by 0.17 eV on average (53% of the measured mean), as an offset and not a factor, and the other hybrids' were larger still. In GaN about 0.07 eV of that comes from how the measured ones are defined. Changes within a host were good to 28%, and those over 0.1 eV had the right sign in 96% of pairs. Ten phonon energies were 37% too low, largely as they leave out the ions beyond the cell.", "light": "Missed. All 16 energies were too low, by 0.45 eV on average (17%; DD-r²SCAN's missed by 12% and HISS's by 11%) and by up to 1.3 in ZnO, though changes over 0.2 eV within a host all had the right sign. Ten widths in GaN were within 11% on average, but their order was unreliable.", "cross_sections": "Missed badly. 30 of 44 got a value. The 16 that release under three times their relaxation energy were off by a median factor of 10, and by up to 10⁵. The other 14 were off by a median factor of about 6,000, and by up to 10¹⁰ or more, nearly all too low, as were all 7 at attractive centres.", "barriers": "Missed. The cross-sections' own had a value for only 11, which missed by 0.02 eV on average, or as much as their size. Of the 16 classical barriers on the curves, 8 were under 0.1 eV, and the rest were 0.12 to 2.3 eV. So a high barrier or a small cross-section here doesn't show that the real capture is slow."}, "known_error": "A random sample, of 69 levels of 25 defects, was repeated in HSE06 in a cell about twice as large, at one k-point. In gaps over 2 eV the levels moved by 0.3% of the gap on average, the relaxation energies by 1.5% of their mean and the barriers by 5% of theirs. In narrower gaps those were 1.3%, 7% and 27%, the last mostly in a few cases. Cross-sections typically moved under twofold, but at worst by over 10⁵ (in Ge). By the later, fuller set of those repeats, about one in nine distances between the minima, and one in seven Huang–Rhys factors, moved by 10% or more. Searching 26 crossings in all coordinates changed their barriers by about 20% of their mean, and lowered 5 by over 0.1 eV. In a small cell, VASP's HSE06 repeated 172 sums of the two relaxation energies to 0.3% of their mean in the wider gaps, and to 0.5% in the narrower. In one more it ended in another electronic state, and was 55% higher. A barrier that rests on an extended curve is rough. Searching 61 defects again, with three times the random moves, found a lower state at 7 of their 183 stable charges (4%).", "definitions": "Q is the mass-weighted distance along the straight line from the higher charge's minimum (x = 0) to the lower's (x = 1). A charge's relaxation energy is its energy at the other's structure above its own minimum. Its phonon energy is from the cell's curvature along Q about that minimum, and its Huang–Rhys factor counts the phonons in its relaxation. A barrier on the curves is the least classical energy at which the two states meet, with the carrier at its band's edge. Tunnelling or a crossing off the line can make a real activation energy far lower, and a repulsive centre's field adds to it. Marcus's is (released − λ)²/4λ, for the mean relaxation energy λ, where the two are within twofold. A capture is inverted if it releases more than the final charge's relaxation energy. Light's energies are vertical ones, between the level and that band's edge. They're given where they lie in the gap and both charges keep the carrier on the defect, and don't show that it glows. A width is at half height, for a Gaussian. It takes one vibration along the line for all those in the cell, and so is narrower than they would give wherever soft and stiff ones both take part. A cross-section is for direct capture by many phonons alone, into one final structure, and is the coefficient over √(3kT/m), with the density-of-states mass. It leaves out capture through excited or hydrogen-like states, other vibrations, Auger capture and light, so a real one can be far larger. The carrier is taken to be in its band, though many oxides trap holes by themselves. A host's atom between the sites, with an empty site beside it, has sometimes just swung aside by about 1 Å, with its bonds whole. A small v is a vacancy.", "notes_with_values_in_HSE06_unless_they_name_another_method": ["Some of these results are doubtful; see the notes after them."], "band_gap_eV": {"HSE06": 7.82, "DD-r²SCAN": 10.58, "HISS": 8.97, "r²SCAN": 6.61}, "level_above_valence_band_eV": {"HSE06": 0.85, "DD-r²SCAN": 2.19, "HISS": 1.43, "r²SCAN": -0.27}, "distance_between_the_minima_u½Å": {"HSE06": 9.88, "DD-r²SCAN": 9.28, "HISS": 9.4, "r²SCAN": 10.45}, "longest_move_of_an_atom_Å": {"HSE06": 0.87, "DD-r²SCAN": 0.92, "HISS": 0.89, "r²SCAN": 0.93}, "part_of_each_relaxation_energy_from_ions_beyond_the_cell_eV": 0.33, "states": [{"charge": 1, "net_spin_μB": 0, "structure_in_HSE06": "One F lies between the sites, with 1 O at 1.40 Å. One Sn lies 0.76 Å from a 4-fold site of Si, with 4 O at 1.86 to 2.28 Å. Those two atoms are 2.87 Å apart.", "relaxation_is_a_rough_one_from_an_extended_curve_in": "HSE06 and HISS", "relaxation_energy_eV": {"HSE06": 2.38, "DD-r²SCAN": 3.54, "HISS": 3.3, "r²SCAN": 0.86}, "phonon_energy_meV": {"HSE06": 19, "DD-r²SCAN": 23, "HISS": 21, "r²SCAN": 19}, "Huang_Rhys_factor": {"HSE06": 110.0, "DD-r²SCAN": 140.0, "HISS": 140.0, "r²SCAN": 31.0}}, {"charge": 0, "net_spin_μB": 1, "structure_in_HSE06": "One F lies between the sites, with 1 Sn at 2.00 Å and 2 O at 2.04 to 2.54 Å. One Sn lies on a 4-fold site of Si, with 4 O at 1.90 to 2.07 Å and 1 F at 2.00 Å. Those two atoms are 2.00 Å apart.", "relaxation_energy_eV": {"HSE06": 5.0, "DD-r²SCAN": 5.73, "HISS": 5.52, "r²SCAN": 4.82}, "phonon_energy_meV": {"HSE06": 27, "DD-r²SCAN": 30, "HISS": 29, "r²SCAN": 26}, "Huang_Rhys_factor": {"HSE06": 170.0, "DD-r²SCAN": 180.0, "HISS": 180.0, "r²SCAN": 180.0}}], "electron_capture": {"reaction": "Sn_Si–F_i(+1) + e⁻ → Sn_Si–F_i(0)", "centre": "attractive", "energy_released_eV": {"HSE06": 6.97, "DD-r²SCAN": 8.39, "HISS": 7.54, "r²SCAN": 6.88}, "barrier_rests_on_an_extended_curve_in": "HSE06, DD-r²SCAN and HISS", "barrier_on_the_curves_eV": {"HSE06": 0.01, "DD-r²SCAN": "0.1 to 1.1, by where the extension begins", "HISS": "0.0 to 0.7, by where the extension begins", "r²SCAN": "not found, as the level stops moving"}, "Marcus's_barrier_eV": {"DD-r²SCAN": 0.76, "HISS": 0.56}, "emitted_light_eV": {"HSE06": 1.97, "DD-r²SCAN": 2.65, "HISS": 2.03, "r²SCAN": 2.06}, "no_cross_section": "No usable electron–phonon coupling was obtained."}, "hole_capture": {"reaction": "Sn_Si–F_i(0) + h⁺ → Sn_Si–F_i(+1)", "centre": "neutral", "energy_released_eV": {"HSE06": 0.85, "DD-r²SCAN": 2.19, "HISS": 1.43, "r²SCAN": -0.27}, "Marcus's_barrier_eV": {"DD-r²SCAN": 0.32, "HISS": 0.5}, "absorbed_light_that_frees_the_carrier_eV": {"HSE06": 5.85, "DD-r²SCAN": 7.93, "HISS": 6.95, "r²SCAN": 4.55}, "no_cross_section": "No usable electron–phonon coupling was obtained."}, "agreement_between_methods": {"the_level_lies": {"in the gap's lower half": "HSE06, DD-r²SCAN and HISS", "outside the gap": "r²SCAN"}, "the_electron's_capture_is": {"inverted": "HSE06, DD-r²SCAN, HISS and r²SCAN"}, "the_hole's_capture_is": {"not inverted": "HSE06, DD-r²SCAN, HISS and r²SCAN"}, "range_of_λ_among_the_hybrids_as_percent_of_its_mean": 22}, "atoms_in_HSE06": {"orbital_that_takes_the_carrier": "By Löwdin's projections at x = 0.5 and one k-point, which can make like atoms differ, it has 50% on O1 (mostly p) and 41% on F1 (mostly p), and 0% on the half of the atoms that is furthest from the defect.", "bonds_and_near_distances_that_change_most_Å_from_+1_to_0": ["F1–Sn1 2.874 → 2.001", "O1–F1 1.400 → 2.040", "O1–Sn1 2.280 → 2.074", "Si1–O1 1.745 → 1.662", "Si2–O5 1.671 → 1.614", "Si3–O5 1.676 → 1.619"], "columns": "atom | place at x = 0, in Å from the defect's middle | move to x = 1, in Å | moments at x = 0 and 1, in μB | Bader charges likewise", "nearest_atoms": ["F1 | -0.56 -0.94 -0.93 | -0.04 -0.15 0.69 | 0.00 0.28 | -0.17 -0.59", "Sn1 | 0.56 0.94 0.93 | -0.10 -0.52 -0.41 | 0.00 0.00 | 2.59 2.68", "O1 | 0.77 -0.82 -0.51 | 0.29 0.35 -0.74 | 0.00 0.63 | -0.69 -1.02", "O2 | 0.05 2.12 -0.42 | -0.17 -0.03 0.22 | 0.00 0.00 | -1.45 -1.49", "O3 | 2.41 0.84 1.18 | -0.15 -0.16 -0.08 | 0.00 0.00 | -1.43 -1.49", "O4 | -0.56 -0.21 1.93 | 0.09 0.24 0.23 | 0.00 0.00 | -1.42 -1.48", "Si1 | 1.72 -2.02 -1.34 | 0.05 0.08 -0.17 | 0.00 0.02 | 3.33 3.33", "O5 | -0.08 2.80 2.69 | -0.05 0.17 0.18 | 0.00 0.00 | -1.66 -1.68", "O6 | 2.52 -1.28 -2.48 | 0.29 -0.16 -0.14 | 0.00 0.04 | -1.67 -1.64", "Si2 | 0.47 4.29 2.17 | -0.02 0.04 0.06 | 0.00 0.00 | 3.34 3.35", "Si3 | -0.98 2.33 4.03 | -0.04 0.05 0.07 | 0.00 0.00 | 3.34 3.35"]}, "curves_in_HSE06": {"columns": "x | Q in u½Å | the cell's energy in eV above its own minimum, of Sn_Si–F_i(+1) | of Sn_Si–F_i(0). Brackets mark a point that the curve leaves out, as one charge's electrons are changing their state there or before it, and a dash one that wasn't obtained.", "points": ["-0.59 | -5.84 | 2.606 | –", "-0.46 | -4.53 | 1.422 | (5.233)", "-0.33 | -3.26 | 0.640 | (4.832)", "-0.22 | -2.17 | 0.243 | (4.642)", "0.00 | 0.00 | 0.000 | (4.670)", "0.12 | 1.23 | 0.048 | (4.699)", "0.25 | 2.47 | 0.179 | 4.177", "0.38 | 3.70 | 0.404 | 3.178", "0.50 | 4.94 | 0.728 | 2.135", "0.62 | 6.17 | 1.119 | 1.222", "0.75 | 7.41 | 1.481 | 0.544", "0.88 | 8.64 | 1.723 | 0.135", "1.00 | 9.88 | (1.890) | 0.000", "1.13 | 11.13 | (2.093) | 0.141", "1.26 | 12.46 | (2.473) | 0.606", "1.39 | 13.78 | (3.128) | 1.414", "1.53 | 15.11 | – | 2.608"]}, "host_crystal": {"primitive_cell_Å": ["4.9192 0.0000 0.0000", "-2.4596 4.2602 0.0000", "0.0000 0.0000 5.4160"], "supercell_matrix": [[-2, 1, 0], [-2, -3, 0], [2, 1, 2]], "nearest_image_Å": 13, "means_over_directions_in_r²SCAN": {"optical_permittivity": 2.4, "static_permittivity": 4.5, "mean_longitudinal_optical_phonon_meV": 124}, "masses_of_one_band_and_valley_in_HSE06": {"electron": {"density_of_states": 0.49, "harmonic_mean": 0.49}, "hole": {"density_of_states": 4.2, "harmonic_mean": 3.0}}}, "notes_on_the_results": {"notes_with_values_in_HSE06_unless_they_name_another_method": ["The search for starts, in HSE06 or r²SCAN, met a state well under its own lowest Sn_Si–F_i(+1), at this charge or another, in which the host had rearranged further or another defect had formed. That state wasn't taken as a start.", "At the other charge's structure Sn_Si–F_i(+1) has a lower electronic state than the one whose values are given: by 1.51 eV in DD-r²SCAN (net spin 0 μB) and 0.44 eV in r²SCAN (net spin 2 μB).", "This Sn_Si–F_i(0) lies 0.02 eV above the lowest that was found at that charge. The level between the two charges' lowest states is at 0.83 eV from the valence band's edge.", "In HSE06, DD-r²SCAN and HISS the carrier changes its orbital on the defect between the minima. The curves keep to one orbital, so barriers beyond that change are less sure.", "In HSE06, DD-r²SCAN and HISS an atom moves by over 0.6 Å, so one straight vibration describes the change only roughly.", "In HISS the range of the electron's barrier includes an extension from a point at which two orbitals seem to mix, which tends to be too high.", "In r²SCAN the level lies outside the gap, so one of the two charges would give up its carrier to a band.", "In r²SCAN the level stops moving along the line before it reaches the conduction band. An excited state, which an extended curve may follow, or other motions could still take it there, so this doesn't show that electrons are captured slowly.", "In r²SCAN the relaxation energy of Sn_Si–F_i(+1) is from a calculated point that the curves leave out, where the carrier has partly spread. The extended curve passes above it, at 1.41 eV, since the spreading lowers that point and the extension can overshoot.", "In r²SCAN a curve has a hump between the minima, so the straight line is a poor path, and its barriers, phonon energies and cross-sections may be far off.", "A level that involves a strongly relaxed state can depend on the cell. "]}, "run_times": ["HSE06 relaxation and search for lower electronic states in our DFT code, 3 runs (145 atoms): 21 to 39 s each on one H100.", "HSE06 in our DFT code: both charges' relaxations, the points of both curves, and the searches for lower electronic states (145 atoms): 173 s on one H100.", "HSE06 relaxation of the perfect supercell, and band edges in the primitive cell, in our DFT code (144 atoms): 15 s on one H200.", "DD-r²SCAN in our DFT code: both charges' relaxations, the points of both curves, and the searches for lower electronic states (145 atoms): 318 s on one H100.", "DD-r²SCAN relaxation of the perfect supercell, and band edges in the primitive cell, in our DFT code (144 atoms): 16 s on one H200.", "HISS in our DFT code: both charges' relaxations, the points of both curves, and the searches for lower electronic states (145 atoms): 288 s on one H100.", "HISS relaxation of the perfect supercell, and band edges in the primitive cell, in our DFT code (144 atoms): 24 s on one H200.", "r²SCAN in our DFT code: both charges' relaxations, the points of both curves, and the searches for lower electronic states (145 atoms): 965 s on 32 vCPUs (AMD EPYC 9755).", "r²SCAN relaxation of the perfect supercell, and band edges in the primitive cell, in our DFT code (144 atoms): 10 s on 32 vCPUs (AMD EPYC)."]}